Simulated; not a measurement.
{"formula": "Hg2TcF6", "space_group": "P-1", "property": "orbital make-up of the electronic states", "method": {"name": "r²SCAN, with Löwdin's projections of the states", "program": "our DFT code", "known_error": "In our tests on 61 crystals, our DFT code and VASP agreed within 0.05 eV on a centre and 1 point on a share nine times in ten, but another choice of orbitals often changes a share by 10 to 60% of itself, and typically moves a centre by 0.1 eV, or by 0.3 for an early metal's d and 0.7 for a metal's p."}, "notes": ["Our DFT code projects the states on free atoms' orbitals, made orthogonal by Löwdin's method, and our own script averages over energy, so counts and shares are approximate.", "A shell's centre is the mean energy of the middle 80% of its filled states, over all its element's atoms, and its marks are the means around their 10% and 90% points. Its count includes its share of the bonds, so a formally empty shell has one too.", "What a shell has below the lowest energy that is counted, as in the 2s bands of N, O and F, is left out, so its count can be short.", "Energies are from the valence-band top, and states are counted down to −12 eV, or −17 for Hg 5d. A shell may have gaps between its marks, so its centre is a mean and needn't be a level. Weight in a distant band can pull a mark far out, and the centre too.", "The shares of the highest filled and the lowest empty state are means over any states that are degenerate with them. Those within 0.3 eV can differ, since a flatter band nearby can outweigh that state.", "These states are calculated without spin–orbit coupling, which would split Hg 5d.", "The remaining notes are on the crystal's structure and ground state.", "r²SCAN can choose the wrong magnetic order, or give one to a crystal that really has none."], "caution": "Some of these results are doubtful; see the notes after them.", "structure": {"cell": {"a": 4.99, "b": 5.192, "c": 5.89, "alpha": 101.87, "beta": 100.11, "gamma": 95.6}, "sites": [["Hg", "2i", 0.422, 0.383, 0.6503], ["Tc", "1a", 0, 0, 0], ["F", "2i", 0.0738, 0.668, 0.8231], ["F", "2i", 0.2038, 0.9402, 0.2921], ["F", "2i", 0.3295, 0.1945, 0.9391]], "relaxed_in": "r²SCAN", "starting_structure": "a calculated one from the Alexandria database"}, "values": {"filled_shells": {"Hg 5d": {"electrons_per_atom": 9.9, "centre_eV": -5.41, "lower_mark_eV": -6.8, "upper_mark_eV": -3.9}, "Tc 4d": {"electrons_per_atom": 4.5, "centre_eV": -3.51, "lower_mark_eV": -6.8, "upper_mark_eV": -0.3}, "F 2p": {"electrons_per_atom": 5.6, "centre_eV": -4.44, "lower_mark_eV": -6.5, "upper_mark_eV": -2.9}}, "shares_within_0.3_eV_of_the_valence_band_top_percent": {"Tc 4d": 57, "F 2p": 36, "Hg 5d": 1, "the rest": 7}, "shares_within_0.3_eV_of_the_conduction_band_bottom_percent": {"Tc 4d": 36, "F 2p": 7, "Hg 5d": 2, "the rest": 54}, "shares_of_the_highest_filled_state_percent": {"Tc 4d": 48, "F 2p": 38, "Hg 5d": 1, "the rest": 13}, "shares_of_the_lowest_empty_state_percent": {"Tc 4d": 36, "F 2p": 6, "Hg 5d": 3, "the rest": 56}}, "ground_state": {"method": "r²SCAN", "program": "our DFT code", "energy_above_hull_meV_per_atom": 0, "magnetic_order": "antiferromagnetic", "kind_of_order_is_decided_in_this_method": false}, "notes_on_the_results": {"notes": ["The rest of the states lies in shells that aren't named, such as most elements' outer s, or in no orbital, as between the atoms. At the conduction-band bottom it is so large that the named shells are a poor description. Most metals' empty p shells aren't projected on, so their neighbours' counts and shares take in part of that weight.", "The remaining notes are on the crystal's structure and ground state.", "The crystal's relaxation began in space group C2/m with 9 atoms in the primitive cell, and didn't keep that symmetry.", "The pattern of the opposed spins is in doubt, since the order that was lowest in rougher runs seems to lack a change of structure by which the ground state gained.", "Without a U, the gap in r²SCAN of a compound with moments on an open d shell can be several times too narrow."]}, "run_times": {"this_property": ["Our DFT code, r²SCAN single point with density of states (36 atoms, 60 k-points, 384-point k-mesh for the density of states, spin-polarised): 12 min on 16 vCPUs (Intel Xeon)."]}}